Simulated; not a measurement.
{"formula": "Ca2InN", "space_group": "R-3m", "property": "orbital make-up of the electronic states", "method": {"name": "r²SCAN, with Löwdin's projections of the states", "program": "our DFT code", "known_error": "In our tests on 61 crystals, our DFT code and VASP agreed within 0.05 eV on a centre and 1 point on a share nine times in ten, but another choice of orbitals often changes a share by 10 to 60% of itself, and typically moves a centre by 0.1 eV, or by 0.3 for an early metal's d and 0.7 for a metal's p."}, "notes": ["Our DFT code projects the states on free atoms' orbitals, made orthogonal by Löwdin's method, and our own script averages over energy, so counts and shares are approximate.", "A shell's centre is the mean energy of the middle 80% of its filled states, over all its element's atoms, and its marks are the means around their 10% and 90% points. Its count includes its share of the bonds, so a formally empty shell has one too.", "What a shell has below the lowest energy that is counted, as in the 2s bands of N, O and F, is left out, so its count can be short.", "Energies are from the Fermi level, and states are counted down to −12 eV, or −17 for In 5s. A shell may have gaps between its marks, so its centre is a mean and needn't be a level. Weight in a distant band can pull a mark far out, and the centre too.", "Densities of states are of both spins, and are converged to about 5%, except beside narrow peaks and in dips. Those at the Fermi level are averaged over about 0.1 eV, so beside a steep edge they take in its tail.", "The rest of the states lies in shells that aren't named, such as most elements' outer s, or in no orbital, as between the atoms. Most metals' empty p shells aren't projected on, so their neighbours' counts and shares take in part of that weight.", "The empty d shell of Ca is projected on for the shares, and not for the counts.", "The d shell of Ca is wide enough to take in part of the neighbours' states, so its weight at the Fermi level can be too high.", "These states are calculated without spin–orbit coupling, which would split In 5p."], "structure": {"cell": {"a": 3.523, "c": 25.57}, "sites": [["Ca", "6c", 0, 0, 0.2158], ["In", "3a", 0, 0, 0], ["N", "3b", 0, 0, 0.5]], "relaxed_in": "r²SCAN", "starting_structure": "a calculated one from the Alexandria database"}, "values": {"filled_shells": {"In 5s": {"electrons_per_atom": 1.5, "centre_eV": -4.78, "lower_mark_eV": -7.0, "upper_mark_eV": -2.1}, "In 5p": {"electrons_per_atom": 2.1, "centre_eV": -1.76, "lower_mark_eV": -5.5, "upper_mark_eV": -0.3}, "N 2p": {"electrons_per_atom": 4.9, "centre_eV": -1.52, "lower_mark_eV": -2.3, "upper_mark_eV": -1.0}}, "states_at_the_fermi_level_per_eV_per_atom": 0.28, "mean_states_per_eV_per_atom_in_ranges_from_the_fermi_level": {"−1.5 to 0 eV": 0.74, "−0.3 to 0 eV": 0.27, "0 to 0.3 eV": 0.33, "0 to 1.5 eV": 0.26}, "shares_at_the_fermi_level_percent": {"In 5p": 61, "Ca 3d": 19, "N 2p": 7, "In 5s": 6, "the rest": 7}, "states_at_the_fermi_level_per_eV_per_atom_of_its_element": {"Ca 3d": 0.11, "In 5s": 0.064, "In 5p": 0.69, "N 2p": 0.076}}, "ground_state": {"method": "r²SCAN", "program": "our DFT code", "energy_above_hull_meV_per_atom": 58, "magnetic_order": "none"}, "notes_on_the_results": {"notes": ["Within 1.5 eV of the Fermi level the density of states, per eV and atom and averaged over about 0.1 eV, is highest (2.10) at −1.10 eV. It stays above half of that from −1.58 to −0.98 eV, which reaches beyond those 1.5 eV. Within 1.5 eV of the Fermi level it is lowest (0.12) at +1.25 eV.", "The remaining notes are on the crystal's structure and ground state.", "The crystal lies 58 meV per atom above another structure of this formula, a measured one (COD 1531106) in space group Cmcm."]}, "run_times": {"this_property": ["Our DFT code, r²SCAN single point with density of states, 2 runs (4 atoms, 12×12×12 k-mesh, 22×22×22 k-mesh for the density of states): 20 to 22 s each on 16 vCPUs (Intel Xeon).", "Of these, the runs added for the analysis of the shells (methods run: r²SCAN) used 5.9 vCPU-minutes.", "Of these, the runs added for the analysis of the Fermi level (methods run: r²SCAN) used 5.3 vCPU-minutes.", "A calculation may also rest on runs that weren't added for it."]}}